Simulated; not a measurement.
{"formula": "Rb2UTe3", "space_group": "C2/m", "property": "relaxed structure and formation energy", "method": {"name": "r²SCAN+rVV10", "program": "dft", "known_error": "On compounds of Pa to Cm in our tests, with or without rVV10, it missed over 50 measured formation enthalpies by 0.07 to 0.08 eV per atom and 147 volumes by 2.2% on average. Its competing phases and elements may have used any of our builds. Put on one zero, their energies agreed within 0.13 meV per atom in nine of ten, but about one magnetic run in fifty ended in another state."}, "notes": ["A learned potential took the relaxation's first steps, and DFT finished it. No distortion of lower symmetry was looked for, except any that an order of spins or orbitals brings, so the crystal may be unstable against one.", "The values with spin–orbit coupling rest on a further run, with no atom moved and the spins started along c. All the others leave it out. With Pa to Cm we haven't tested the coupling's effect on the formation energy against measurement, and it can differ much between functionals and between programs.", "The hull is built from a list of measured and predicted phases of these elements, in the same method. Most of those were relaxed by a learned potential and then loosely by DFT, which in a few left the potential's cell as it was.", "In our tests the cohesive energies of Th to Cm missed by up to 1 eV per atom.", "A label such as Rb1 counts that element's sites, in the structure's order.", "The formation energy is relative to bcc Rb, α-U and trigonal Te.", "A partly filled 5f shell has several states in r²SCAN, and a calculation can end in one that is up to 0.1 eV per atom above the lowest, with another gap and another ranking of the magnetic orders.", "The moments on uranium are the spins alone, without the orbital moment, which opposes the spin and is usually as large or larger. The real moments on uranium, and their order, may be quite different, or they may vanish.", "Uranium has no stable isotope, so this crystal is radioactive.", "With moments on an open 5f shell, the gap in r²SCAN+rVV10 was typically one to two thirds of HSE06's in our tests, both without spin–orbit coupling, which may narrow them.", "With spin–orbit coupling a gap in r²SCAN+rVV10 is usually too narrow, so it needn't be nearer the real one than the gap without.", "r²SCAN+rVV10 can choose the wrong magnetic order, or give one to a crystal that really has none."], "caution": "Some of these results are doubtful; see the notes after them.", "structure": {"cell": {"a": 8.133, "b": 14.067, "c": 8.877, "beta": 107.94}, "sites": [["Rb", "2a", 0, 0, 0], ["Rb", "2d", 0, 0.5, 0.5], ["Rb", "4g", 0, 0.3491, 0], ["U", "4h", 0, 0.1683, 0.5], ["Te", "4i", 0.1943, 0, 0.7043], ["Te", "8j", 0.2396, 0.1882, 0.289]], "relaxed_in": "r²SCAN+rVV10", "before_relaxation": {"source": "a calculated one from the Materials Project", "space_group": "C2/m", "cell": {"a": 8.136, "b": 14.1, "c": 9.054, "beta": 107.73}, "sites": [["Rb", "2a", 0, 0, 0], ["Rb", "2d", 0, 0.5, 0.5], ["Rb", "4g", 0, 0.3475, 0], ["U", "4h", 0, 0.1679, 0.5], ["Te", "4i", 0.1913, 0, 0.7044], ["Te", "8j", 0.2387, 0.1901, 0.291]]}}, "values": {"formation_energy_eV_per_atom": -1.206, "energy_above_hull_meV_per_atom": 6, "cohesive_energy_eV_per_atom": 3.74, "band_gap_eV": 0.71, "gap_is_direct": false, "least_direct_gap_eV": 0.74, "density_g_per_cm3": 5.44, "volume_Å3_per_atom": 40.26, "magnetic_order": "antiferromagnetic", "kind_of_order_is_decided_in_this_method": false, "net_moment_μB_per_formula_unit": 0.0, "formation_energy_with_spin_orbit_eV_per_atom": -1.203, "band_gap_with_spin_orbit_eV": 0.53, "dimensions_of_bonding": 3, "is_polar": false, "nearest_neighbours_Å": {"U–Te": 3.1, "Rb–Te": 3.46}, "neighbours": {"Rb1": "6 Te (2 at 3.46 and 4 at 3.78 Å) [RbTe₆ octahedron, angles 75 to 105°]", "Rb2": "6 Te (2 at 3.50 and 4 at 3.54 Å) [RbTe₆ octahedron, angles 83 to 97°]", "Rb3": "6 Te (2 at 3.52, 2 at 3.68 and 2 at 3.83 Å) [RbTe₆ octahedron, angles 74 to 110°]", "U": "6 Te at 3.10 Å [UTe₆ octahedron, angles 81 to 99°]", "Te1": "2 U at 3.10 Å (99° apart) and 4 Rb (1 at 3.46, 1 at 3.50 and 2 at 3.68 Å)", "Te2": "2 U at 3.10 Å (98° apart) and 4 Rb at 3.52 to 3.83 Å"}, "lowest_mixture_of_other_formulas": [{"formula": "RbUTe2", "space_group": "R-3m", "share_of_atoms": 0.667, "formation_energy_eV_per_atom": -1.246, "structure_is_from": "Alexandria"}, {"formula": "Rb2Te2", "space_group": "Pbam", "share_of_atoms": 0.333, "formation_energy_eV_per_atom": -1.033, "structure_is_from": "the Materials Project"}], "energy_above_that_mixture_meV_per_atom": -31}, "notes_on_the_results": {"notes": ["A like structure relaxes to a lower minimum, which may have another magnetic order, so the kind of order isn't decided.", "Through its 6 Te, U shares edges with 3 U. That count leaves out Rb.", "The crystal lies 6 meV per atom above another structure of this formula, one from the Materials Project in space group C2/m, which starts out like this one and relaxes to a lower minimum. That structure has a formation energy of −1.212 eV per atom and 40.3 Å³ per atom, and is listed with 12 atoms in its primitive cell. On its own mesh of k-points, that structure's gap is 0.4 eV in r²SCAN+rVV10 (a full calculation may find another magnetic order, and a gap that differs by about 1 eV).", "The band gap is indirect, from a point near k = (0.64, 0, −0.51) to the zone-boundary point k = (0.5, 0.5, −0.5). At their nearest, the two edges' k-points lie 0.25 Å⁻¹ apart. The least direct gap lies at a point near k = (0.61, 0, −0.53). Here k is in the reciprocal axes of the conventional cell.", "Spin–orbit coupling changes the gap by at most a third, and on average narrows the direct gaps by under a third of the least one, so the bands are taken not to be inverted by it.", "The lower structure of this formula is probably the crystal itself, calculated on other k-points, so the energy above the hull may be only their error."]}, "run_times": {"relaxation_and_ground_state": ["r²SCAN+rVV10 single point (12 atoms, 3×3×3 k-mesh, spin-polarised): 2.5 min on 4 vCPUs (Intel Xeon).", "r²SCAN+rVV10 single point, 6 runs (spin-polarised): from 43 s (24 atoms, 50 k-points, light settings) to 1.8 min (24 atoms, 48 k-points, light settings) on 16 vCPUs, summing to 6.4 min.", "r²SCAN+rVV10 relaxation, 4 runs (12 atoms, spin-polarised): from 3.8 min (100 k-points, 2 steps) to 6.4 min (45 k-points, 6 steps) on 16 vCPUs, summing to 19 min.", "r²SCAN+rVV10 single point, 9 runs (light settings): from 14 s (12 atoms, 100 k-points) to 3.0 min (24 atoms, 48 k-points, spin-polarised) on 16 vCPUs, summing to 11 min.", "r²SCAN+rVV10 single point with band energies, 3 runs (12 atoms, spin-polarised): from 46 s (3×3×3 k-mesh, bands at 13 k-points) to 97 s (100 k-points, bands at 49 k-points) on 16 vCPUs, summing to 3.3 min.", "r²SCAN+rVV10+SOC single point with band energies, 2 runs (12 atoms, 3×3×3 k-mesh): 38 s (bands at 13 k-points) and 83 s (with a search for the band edges over many further k-points) on 16 vCPUs.", "Together these used 11 vCPU-hours."]}}